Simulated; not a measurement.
{"formula": "LaSi2P6", "space_group": "Cmc2_1", "property": "point defect", "of": {"defect": "P vacancy", "site": ["P", "4a", 0, 0.0774, 0.7182]}, "method": {"name": "HSE06 supercell at one k-point, with the atoms held where r²SCAN left them after a search in PBEsol, and corrected for its size", "program": "VASP 6.6.1, with our DFT code for the band gap and the permittivities, and pydefect 0.10.1 for the correction", "known_error": "This sort of defect wasn't checked systematically, but donors' levels deeper than 0.1 eV were 0.3 eV from measured ones on average, and anion vacancies' 0.5 eV."}, "notes": ["Charges from +3 to −3 were calculated, in a supercell of 72 atoms whose images lie 10.2 Å apart. There, at one mean-value k-point, away from Γ, VASP relaxed 23 defect structures with PBEsol, and then, with r²SCAN, the best at each charge that the defect held. A relaxation stops, often at its first step in the second functional, once it is predicted to gain under 4 meV more in the first or 8 meV in the second, and that gain is counted. One that runs out of steps may have up to 50 meV left. The size correction (after Kumagai and Oba) uses a static permittivity of 13.4 to 15.2 by axis. Of three sites it is on the one that is lowest at a charge of +1, by 0.60 and 0.65 eV in PBEsol. Its other charges were started only there, and on another site its levels may differ. Of the 16 sites that P has, only three were calculated.", "Only the nearest neighbours are listed, so longer bonds may be left out."], "caution": "Some of these results are doubtful; see the notes after them.", "values": {"host_band_gap_eV": 1.46, "stable_charges": [1, -1, -2, -3], "transition_levels": [{"charges": "+1/-1", "above_valence_band_eV": 0.74, "below_conduction_band_eV": 0.72}, {"charges": "-1/-2", "above_valence_band_eV": 0.82, "below_conduction_band_eV": 0.64}, {"charges": "-2/-3", "above_valence_band_eV": 1.12, "below_conduction_band_eV": 0.34}]}, "structure": {"cell": {"a": 10.183, "b": 28.373, "c": 10.474}, "sites": [["La", "4a", 0, 0.0413, 0], ["La", "4a", 0, 0.234, 0.4611], ["La", "4a", 0, 0.31, 0.9804], ["La", "4a", 0, 0.4187, 0.575], ["Si", "8b", 0.1608, 0.0807, 0.3981], ["Si", "8b", 0.1707, 0.4336, 0.2164], ["Si", "8b", 0.1712, 0.1785, 0.1899], ["Si", "8b", 0.1772, 0.1649, 0.8569], ["P", "4a", 0, 0.0429, 0.2981], ["P", "4a", 0, 0.0774, 0.7182], ["P", "4a", 0, 0.1554, 0.7239], ["P", "4a", 0, 0.2267, 0.1732], ["P", "4a", 0, 0.3173, 0.6979], ["P", "4a", 0, 0.3455, 0.3666], ["P", "4a", 0, 0.4257, 0.9362], ["P", "4a", 0, 0.4683, 0.113], ["P", "8b", 0.1537, 0.0478, 0.5964], ["P", "8b", 0.1553, 0.3547, 0.223], ["P", "8b", 0.1604, 0.458, 0.8238], ["P", "8b", 0.1653, 0.2669, 0.6898], ["P", "8b", 0.1995, 0.4707, 0.4014], ["P", "8b", 0.2035, 0.156, 0.3953], ["P", "8b", 0.2053, 0.1233, 0.0386], ["P", "8b", 0.2063, 0.2415, 0.8851]], "relaxed_in": "r²SCAN", "starting_structure": "a calculated one from the Materials Project"}, "ground_state": {"method": "r²SCAN", "program": "our DFT code", "energy_above_hull_meV_per_atom": 0, "magnetic_order": "none"}, "notes_on_the_results": {"notes": ["VASP then ran HSE06 on five of the defect's structures and on the perfect cell, with the atoms held. Those are the states that were stable in r²SCAN or might become so, and the hybrid hasn't tested any other charge. The valence-band top is the perfect cell's highest level, moved by r²SCAN's step from its k-point to the true top, and the gap of 1.5 eV is HSE06's by our DFT code.", "As the Fermi level rises through the gap, the defect's charge goes from +1 to −1, then −2, then −3. (+1/−1) lies 0.74 eV above the valence-band top and 0.72 eV below the conduction-band bottom. It takes more than one electron at once (negative U), and there the charge 0 lies 0.37 eV higher. (−1/−2) lies 0.82 eV above the valence-band top and 0.64 eV below the conduction-band bottom. (−2/−3) lies 1.12 eV above the valence-band top and 0.34 eV below the conduction-band bottom.", "Counting from the valence-band top, the study from r²SCAN's energies, in the same gap, has (+1/−1) at 0.69 eV; (−1/−2) at 0.70 eV; (−2/−3) at 1.14 eV.", "At a charge of +1, one P atom nearby moves 1.4 Å, to lie between two empty sites, and then has 2 P at 2.18 to 2.27 Å and 1 Si at 2.49 Å, and 5 atoms have between them formed 2 P–P bonds of 2.18 to 2.27 Å and 1 P–Si bond of 2.34 Å. At a charge of −1, its 3 nearest P (at first 2.19 to 2.21 Å away) move by up to 0.6 Å inwards, and two P have formed a bond of 2.37 Å. At a charge of −2, with one unpaired electron and 71% of the atoms' spin on two P, its 3 nearest P (at first 2.19 to 2.21 Å away) move by up to 0.6 Å inwards. At a charge of −3, its 3 nearest P (at first 2.19 to 2.21 Å away) move by 0.1 to 0.6 Å inwards.", "Much of the conduction-band bottom lies on La, whose 4f levels r²SCAN misplaces, so the defect's levels are less sure than usual.", "The remaining notes are on the crystal's structure and ground state.", "At its size, the gap in r²SCAN is typically 20 to 40% too narrow, by our tests, and can be under half the real one."]}, "run_times": {"this_property": ["Our DFT code, r²SCAN single point (72 atoms, 15 k-points): 26 s on 16 vCPUs (AMD EPYC).", "Our DFT code, HSE06 single point with band energies (72 atoms, 6 k-points, bands at 3 k-points): 45 min on 32 vCPUs (AMD EPYC).", "Our DFT code, r²SCAN single point with band energies (72 atoms, 15 k-points, bands at 4 k-points): 34 s on 16 vCPUs (AMD EPYC).", "Our DFT code, r²SCAN DFPT Γ-point phonons, permittivity and Born charges with their ground state (72 atoms, 3×3×3 k-mesh, further k-points of its own for the field's response): 34 min on 16 vCPUs (AMD EPYC).", "pydefect, finite-size charge corrections, 28 runs: 2 to 4 s each on 4 vCPUs, summing to 75 s.", "Its runs, timed or not, include those on the perfect crystal, and the semilocal search for the defect's structures."]}}